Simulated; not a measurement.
{"formula": "Ca2Pd4InSn3", "space_group": "P-4m2", "property": "orbital make-up of the electronic states", "method": {"name": "r²SCAN, with Löwdin's projections of the states", "program": "our DFT code", "known_error": "In our tests on 61 crystals, our DFT code and VASP agreed within 0.05 eV on a centre and 1 point on a share nine times in ten, but another choice of orbitals often changes a share by 10 to 60% of itself, and typically moves a centre by 0.1 eV, or by 0.3 for an early metal's d and 0.7 for a metal's p."}, "notes": ["Our DFT code projects the states on free atoms' orbitals, made orthogonal by Löwdin's method, and our own script averages over energy, so counts and shares are approximate.", "A shell's centre is the mean energy of the middle 80% of its filled states, over all its element's atoms, and its marks are the means around their 10% and 90% points. Its count includes its share of the bonds, so a formally empty shell has one too.", "Energies are from the Fermi level, and states are counted down to −12 eV, or −17 for In 5s, In 5p, Sn 5s and Sn 5p. A shell may have gaps between its marks, so its centre is a mean and needn't be a level. Weight in a distant band can pull a mark far out, and the centre too.", "Densities of states are of both spins, and are converged to about 5%, except beside narrow peaks and in dips. Those at the Fermi level are averaged over about 0.1 eV, so beside a steep edge they take in its tail.", "The rest of the states lies in shells that aren't named, such as most elements' outer s, or in no orbital, as between the atoms. Most metals' empty p shells aren't projected on, so their neighbours' counts and shares take in part of that weight.", "The empty d shell of Ca is projected on for the shares, and not for the counts.", "The d shell of Ca is wide enough to take in part of the neighbours' states, so its weight at the Fermi level can be too high.", "These states are calculated without spin–orbit coupling, which would split In 5p and Sn 5p."], "structure": {"cell": {"a": 4.481, "c": 11.064}, "sites": [["Ca", "2g", 0, 0.5, 0.2447], ["Pd", "1a", 0, 0, 0], ["Pd", "1b", 0.5, 0.5, 0], ["Pd", "2g", 0, 0.5, 0.6377], ["In", "1c", 0.5, 0.5, 0.5], ["Sn", "1d", 0, 0, 0.5], ["Sn", "2g", 0, 0.5, 0.8726]], "relaxed_in": "r²SCAN", "starting_structure": "a calculated one from the Alexandria database"}, "values": {"filled_shells": {"Pd 4d": {"electrons_per_atom": 9.4, "centre_eV": -3.31, "lower_mark_eV": -4.5, "upper_mark_eV": -2.1}, "In 5s": {"electrons_per_atom": 1.2, "centre_eV": -5.75, "lower_mark_eV": -8.7, "upper_mark_eV": -1.4}, "In 5p": {"electrons_per_atom": 2.3, "centre_eV": -3.0, "lower_mark_eV": -7.7, "upper_mark_eV": -0.3}, "Sn 5s": {"electrons_per_atom": 1.5, "centre_eV": -7.65, "lower_mark_eV": -9.1, "upper_mark_eV": -2.1}, "Sn 5p": {"electrons_per_atom": 3.0, "centre_eV": -2.85, "lower_mark_eV": -5.1, "upper_mark_eV": -0.4}}, "states_at_the_fermi_level_per_eV_per_atom": 0.5, "mean_states_per_eV_per_atom_in_ranges_from_the_fermi_level": {"−1.5 to 0 eV": 0.46, "−0.3 to 0 eV": 0.52, "0 to 0.3 eV": 0.46, "0 to 1.5 eV": 0.39}, "shares_at_the_fermi_level_percent": {"Sn 5p": 37, "Pd 4d": 21, "Ca 3d": 18, "In 5p": 11, "Sn 5s": 3, "In 5s": 1, "the rest": 9}, "states_at_the_fermi_level_per_eV_per_atom_of_its_element": {"Ca 3d": 0.44, "Pd 4d": 0.26, "In 5s": 0.061, "In 5p": 0.57, "Sn 5s": 0.046, "Sn 5p": 0.61}}, "ground_state": {"method": "r²SCAN", "program": "our DFT code", "energy_above_hull_meV_per_atom": 21, "magnetic_order": "none"}, "notes_on_the_results": {"notes": ["Within 1.5 eV of the Fermi level the density of states, per eV and atom and averaged over about 0.1 eV, is highest (0.58) at −0.55 eV. Within 1.5 eV of the Fermi level it is lowest (0.32) at +1.40 eV."]}, "run_times": {"this_property": ["Our DFT code, r²SCAN single point with density of states, 2 runs (10 atoms, 256 k-points, 1,350-point k-mesh for the density of states): 42 to 45 s each on 16 vCPUs (AMD EPYC).", "Of these, the runs added for the analysis of the shells (methods run: r²SCAN) used 12 vCPU-minutes.", "Of these, the runs added for the analysis of the Fermi level (methods run: r²SCAN) used 11 vCPU-minutes.", "A calculation may also rest on runs that weren't added for it."]}}